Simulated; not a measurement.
{"material": "amorphous SiO₂/largely crystalline HfO₂ with an oxide layer of Zr", "family": "dipole layers between amorphous silica and largely crystalline hafnia", "design": {"dopant": "Zr", "codopant": null, "share": 50}, "added_cations_1e14_per_cm2": {"Zr": 7.26}, "method": "Learned potentials made this structure. NEP89 quenched the two films, and PET-MAD relaxed them, and then, with every mass set to 25 u, melted the middle of the stack at 5000 K, held it at 3200 K for 4.5 ps, cooled it to 1400 K in 9 ps and then to 100 K, and relaxed it. r²SCAN at 500 eV (PAW, Γ point, dipole correction) then relaxed it for up to 12 steps, towards 0.12 eV/Å. Atoms tagged 0 stayed where the potentials put them, and those tagged 2 moved as one body. The undoped stacks' and crystalline oxides' values were calculated beforehand in the DFT code, with the same PAW files. A threshold shift is the vacuum step of a blank, which is the same stack with a layer of HfO₂, less this stack's.", "check_against_measurements": "This method missed its check: for six elements, differences between mean shifts were 0.32 V off, where 0.25 was allowed and predicting no change gives 0.44. That supports a large change's direction, and not its size. The other quantities are unchecked. No measured shift was compared for Zr.", "limits": "There is no silicon channel, gate metal or fixed charge, and the layer was put at the interface by hand. The potentials have no explicit long-range electrostatics. PET-MAD's energies favour large dipoles more than r²SCAN's do, so it probably exaggerates differences between layers. The slab's free faces can set its gap. The melt's height is fixed by an assumed volume for each oxide, which the added thickness mostly repeats.", "note": "This is one small glass. Its step scatters from glass to glass by 0.6 to 1.2 V, depending on the layer, so only the mean of many is a prediction. A state's shares are as the DFT code divides it among the atoms, and another division would give other shares.", "zero_of_the_shifts": "The blank only adds HfO₂ to HfO₂, which should shift nothing, yet its vacuum step lies 0.26 ± 0.05 V from that of the stack with no layer, for an unknown cause. So the zero of these shifts is unsure by about that much, and those from the blank were mostly more negative than the measured ones. This layer's mean shift is negative from the blank and positive from the stack with no layer, so the calculation doesn't show which way it moves a threshold.", "threshold_shift_of_all_cells_V": {"mean": -0.075, "standard_error": 0.065, "cells": 125, "mean_from_the_stack_with_no_layer": 0.199}, "r2SCAN": {"vacuum_step_hafnia_less_silica_eV": -0.692, "slab_gap_eV": 4.38, "highest_filled_state_shares": {"O": 0.96, "Si": 0.0, "Hf": 0.04, "Zr": 0.0}, "lowest_empty_state_shares": {"O": 0.37, "Si": 0.0, "Hf": 0.46, "Zr": 0.17}, "threshold_shift_V": -1.694, "largest_force_left_eV_per_angstrom": 0.373, "dopants": {"Zr": {"effective_coordination_number": 5.03, "oxygen_bond_angstrom": 2.061, "share_of_its_oxygens_on_Si": 0.5, "share_of_its_oxygens_on_Hf": 0.5}}, "Si_O_Si_bridges": 40, "oxygens_on_one_Si": 16, "O_O_bonds": 0}, "structure_from_the_learned_potentials": {"cell_angstrom": [10.5, 10.5, 29.0], "elements": "O Si Si Si O O O Si O O O Si Si O Si O Si Si Si O Si O O Si O O O Si Si O O O O O Si O O Si O O Si O O O O Si O O Si O O O O Si O Si O O O Si Si O O Si O O O O O O O O Hf O O Hf O O O O Hf O O Hf Hf O Hf O O O Hf O Hf O O O O O Hf O Hf O O O Hf O O Hf O O Hf Hf O O Hf O O O O Hf Hf O O O O Hf O Hf O O Hf O O O Hf O O O Hf O Hf O O Hf O O O O Zr O Zr Zr Zr O O O Zr O O Zr O O O O Zr Zr O O", "tags": "111000111110010001101110010110011100010110000011001010110000011100100001212122111212211222111112212121112212111121222211221111222212112222221121111111111111111111111111", "positions_angstrom": [[4.449, 2.625, 12.2], [3.454, 3.624, 11.425], [6.426, 7.292, 9.121], [1.159, 3.825, 5.929], [6.919, 7.622, 5.944], [6.469, 1.469, 6.166], [0.011, 4.187, 9.871], [9.32, 3.848, 10.915], [1.329, 10.388, 10.613], [5.986, 0.754, 13.227], [7.669, 0.275, 15.692], [8.874, 3.632, 6.254], [10.361, 4.846, 8.429], [7.106, 3.654, 17.993], [3.841, 4.795, 5.733], [1.033, 4.197, 7.515], [7.846, 0.888, 6.843], [8.227, 1.443, 9.798], [4.316, 9.415, 9.996], [4.77, 3.497, 5.334], [7.241, 5.582, 11.637], [9.782, 0.936, 9.993], [0.927, 1.756, 14.054], [8.081, 8.376, 6.828], [1.217, 0.791, 8.165], [8.838, 5.295, 11.463], [1.856, 8.238, 7.346], [8.554, 10.15, 16.873], [0.406, 0.007, 9.281], [8.982, 2.022, 6.548], [10.392, 9.069, 8.798], [2.066, 2.792, 11.278], [3.2, 4.848, 12.519], [6.824, 6.641, 12.766], [2.26, 1.358, 7.063], [3.602, 4.779, 7.332], [3.718, 9.927, 8.556], [7.23, 8.133, 13.273], [2.317, 4.683, 5.14], [8.266, 3.05, 9.908], [6.293, 0.067, 11.79], [7.567, 8.204, 8.388], [1.594, 2.268, 5.914], [10.159, 4.002, 5.303], [4.715, 6.122, 5.411], [6.066, 3.047, 6.217], [5.432, 8.308, 9.822], [7.406, 0.976, 11.074], [0.318, 7.854, 7.822], [0.245, 6.421, 8.595], [3.218, 8.705, 10.947], [8.157, 9.908, 6.287], [2.011, 10.336, 12.885], [4.162, 3.597, 8.274], [9.792, 2.855, 12.086], [3.479, 4.929, 14.178], [7.372, 3.883, 5.692], [3.384, 2.216, 7.875], [7.768, 0.681, 8.429], [3.17, 9.232, 7.18], [5.41, 7.195, 6.421], [3.97, 3.949, 9.875], [6.836, 6.152, 10.163], [1.91, 9.246, 11.686], [5.585, 6.609, 7.936], [2.811, 0.039, 6.286], [4.99, 0.121, 10.818], [9.612, 7.793, 6.701], [8.996, 4.578, 7.577], [4.389, 8.449, 6.489], [5.712, 3.369, 7.788], [6.702, 4.141, 12.082], [4.18, 10.44, 23.431], [1.891, 6.857, 18.042], [5.653, 10.441, 22.046], [2.781, 10.449, 19.669], [2.888, 8.697, 23.803], [8.173, 6.939, 21.852], [0.962, 10.455, 18.806], [6.998, 8.712, 20.264], [0.478, 1.867, 18.457], [8.176, 3.44, 21.853], [1.751, 8.508, 20.131], [4.181, 3.44, 23.434], [6.765, 5.193, 22.338], [3.71, 9.287, 14.711], [0.407, 5.186, 18.353], [5.648, 6.941, 22.044], [0.082, 1.69, 23.854], [0.081, 8.691, 23.857], [3.198, 2.536, 16.694], [1.807, 3.484, 18.18], [8.334, 3.426, 19.738], [3.592, 1.4, 18.511], [4.998, 4.423, 14.406], [2.927, 10.441, 21.845], [5.328, 8.689, 23.859], [4.186, 8.862, 19.619], [9.433, 3.44, 23.434], [6.33, 8.663, 14.475], [1.514, 5.195, 22.332], [2.2, 9.26, 16.945], [9.103, 1.055, 17.579], [8.868, 3.278, 15.104], [1.518, 1.692, 22.331], [0.397, 6.943, 22.041], [9.827, 6.876, 18.172], [6.768, 1.69, 22.339], [1.854, 1.842, 20.243], [7.057, 1.67, 20.191], [1.984, 10.469, 15.06], [8.515, 7.0, 19.735], [5.653, 3.441, 22.047], [9.495, 5.176, 19.964], [1.517, 8.693, 22.33], [0.402, 10.442, 22.04], [0.079, 5.192, 23.857], [5.326, 5.192, 23.86], [9.524, 8.832, 19.698], [3.146, 3.534, 19.69], [9.43, 6.941, 23.434], [8.179, 10.434, 21.854], [1.132, 8.598, 14.749], [4.334, 3.811, 17.908], [9.693, 3.451, 18.148], [8.368, 0.083, 19.834], [2.925, 3.443, 21.85], [9.435, 10.438, 23.433], [8.139, 5.193, 23.807], [8.142, 1.693, 23.809], [0.554, 8.523, 18.192], [2.885, 5.196, 23.803], [1.803, 5.17, 20.099], [4.334, 5.243, 20.005], [6.766, 8.691, 22.337], [2.921, 6.95, 21.848], [0.4, 3.443, 22.041], [2.889, 1.693, 23.802], [4.178, 6.942, 23.432], [5.329, 1.69, 23.86], [3.12, 6.954, 19.663], [9.608, 1.693, 20.036], [8.139, 8.69, 23.81], [5.761, 5.157, 18.545], [3.245, 6.381, 14.844], [5.097, 9.259, 16.825], [2.584, 3.82, 15.059], [6.954, 5.054, 20.209], [5.523, 10.418, 15.149], [7.044, 6.827, 18.318], [5.857, 8.502, 18.509], [5.905, 2.958, 13.454], [0.145, 7.377, 13.626], [6.952, 9.116, 11.99], [4.528, 6.869, 17.935], [3.732, 1.114, 15.412], [7.826, 2.445, 16.447], [0.394, 4.961, 16.378], [0.881, 8.064, 11.911], [0.348, 3.857, 14.817], [1.407, 1.522, 16.575], [0.357, 5.4, 13.654], [7.471, 9.792, 18.061], [9.768, 9.164, 16.718], [3.466, 7.921, 16.15], [0.859, 1.572, 12.11], [6.116, 2.185, 15.449], [8.804, 8.061, 13.618]]}, "structure_after_r2SCAN": {"cell_angstrom": [10.5, 10.5, 29.0], "elements": "O Si Si Si O O O Si O O O Si Si O Si O Si Si Si O Si O O Si O O O Si Si O O O O O Si O O Si O O Si O O O O Si O O Si O O O O Si O Si O O O Si Si O O Si O O O O O O O O Hf O O Hf O O O O Hf O O Hf Hf O Hf O O O Hf O Hf O O O O O Hf O Hf O O O Hf O O Hf O O Hf Hf O O Hf O O O O Hf Hf O O O O Hf O Hf O O Hf O O O Hf O O O Hf O Hf O O Hf O O O O Zr O Zr Zr Zr O O O Zr O O Zr O O O O Zr Zr O O", "tags": "111000111110010001101110010110011100010110000011001010110000011100100001212122111212211222111112212121112212111121222211221111222212112222221121111111111111111111111111", "positions_angstrom": [[4.348, 2.589, 12.108], [3.346, 3.564, 11.321], [6.405, 7.311, 9.12], [1.159, 3.825, 5.929], [6.919, 7.622, 5.944], [6.469, 1.469, 6.166], [-0.017, 4.195, 9.872], [9.273, 3.887, 10.896], [1.184, 10.229, 10.688], [6.044, 0.849, 13.085], [7.796, 0.611, 15.228], [8.874, 3.632, 6.254], [10.361, 4.846, 8.429], [7.108, 3.944, 17.589], [3.841, 4.795, 5.733], [1.033, 4.197, 7.515], [7.846, 0.888, 6.843], [8.272, 1.475, 9.756], [4.324, 9.445, 10.012], [4.77, 3.497, 5.334], [7.179, 5.651, 11.662], [9.854, 1.041, 9.917], [0.671, 1.798, 13.949], [8.081, 8.376, 6.828], [1.217, 0.791, 8.165], [8.742, 5.297, 11.435], [1.856, 8.238, 7.346], [8.678, 10.467, 16.387], [0.422, -0.01, 9.283], [8.982, 2.022, 6.548], [10.392, 9.069, 8.798], [1.979, 2.692, 11.189], [3.125, 4.864, 12.292], [6.865, 6.693, 12.835], [2.26, 1.358, 7.063], [3.602, 4.779, 7.332], [3.718, 9.927, 8.556], [7.386, 8.146, 13.373], [2.317, 4.683, 5.14], [8.222, 3.075, 9.893], [6.436, 0.046, 11.744], [7.567, 8.204, 8.388], [1.594, 2.268, 5.914], [10.159, 4.002, 5.303], [4.715, 6.122, 5.411], [6.066, 3.047, 6.217], [5.37, 8.278, 9.824], [7.588, 0.918, 11.063], [0.318, 7.854, 7.822], [0.245, 6.421, 8.595], [3.236, 8.849, 11.045], [8.157, 9.908, 6.287], [1.853, 10.376, 12.932], [4.162, 3.597, 8.274], [9.738, 2.921, 12.094], [3.241, 4.974, 13.931], [7.372, 3.883, 5.692], [3.384, 2.216, 7.875], [7.768, 0.681, 8.429], [3.17, 9.232, 7.18], [5.41, 7.195, 6.421], [3.926, 3.94, 9.834], [6.798, 6.205, 10.187], [1.875, 9.179, 11.83], [5.585, 6.609, 7.936], [2.811, 0.039, 6.286], [5.159, 0.111, 10.738], [9.612, 7.793, 6.701], [8.996, 4.578, 7.577], [4.389, 8.449, 6.489], [5.712, 3.369, 7.788], [6.515, 4.251, 12.071], [4.246, 10.73, 22.919], [1.935, 7.106, 17.517], [5.718, 10.731, 21.534], [2.857, 10.681, 19.014], [2.954, 8.987, 23.291], [8.239, 7.229, 21.34], [0.877, 10.776, 18.495], [7.091, 9.012, 19.762], [0.54, 2.199, 18.049], [8.242, 3.73, 21.341], [1.786, 8.753, 19.614], [4.246, 3.73, 22.922], [6.83, 5.483, 21.826], [3.754, 9.38, 14.497], [0.406, 5.521, 17.686], [5.714, 7.231, 21.532], [0.147, 1.98, 23.342], [0.147, 8.981, 23.345], [3.348, 2.808, 16.241], [1.831, 3.859, 17.61], [8.398, 3.736, 19.249], [3.685, 1.763, 18.035], [4.653, 4.298, 14.416], [2.993, 10.731, 21.334], [5.394, 8.979, 23.347], [4.252, 9.082, 19.257], [9.498, 3.73, 22.922], [6.476, 8.76, 14.541], [1.58, 5.484, 21.82], [2.457, 9.674, 16.979], [9.074, 1.344, 17.261], [8.551, 3.562, 14.655], [1.584, 1.982, 21.819], [0.462, 7.233, 21.529], [9.845, 7.245, 17.601], [6.834, 1.98, 21.827], [1.916, 2.179, 19.704], [7.136, 1.916, 19.644], [1.935, 10.644, 15.026], [8.565, 7.292, 19.221], [5.718, 3.731, 21.535], [9.584, 5.468, 19.325], [1.582, 8.983, 21.818], [0.467, 10.732, 21.528], [0.145, 5.482, 23.345], [5.392, 5.482, 23.348], [9.601, 9.08, 19.263], [3.15, 3.862, 19.183], [9.496, 7.231, 22.922], [8.244, 10.724, 21.342], [1.398, 8.475, 15.087], [4.356, 4.17, 17.433], [9.725, 3.739, 17.481], [8.494, 0.386, 19.322], [2.991, 3.733, 21.338], [9.501, 10.728, 22.921], [8.205, 5.483, 23.296], [8.207, 1.983, 23.297], [0.612, 8.849, 17.766], [2.951, 5.486, 23.291], [1.834, 5.482, 19.579], [4.397, 5.531, 19.575], [6.832, 8.981, 21.825], [2.987, 7.24, 21.336], [0.466, 3.733, 21.53], [2.955, 1.983, 23.29], [4.243, 7.232, 22.92], [5.395, 1.98, 23.348], [3.157, 7.222, 19.213], [9.661, 2.092, 19.6], [8.205, 8.98, 23.298], [5.791, 5.454, 18.111], [3.049, 6.454, 14.52], [5.021, 9.787, 16.707], [2.225, 3.935, 14.73], [7.048, 5.365, 19.731], [5.481, 10.545, 14.972], [7.081, 7.087, 17.838], [5.914, 8.776, 18.097], [5.765, 2.988, 13.374], [0.268, 7.128, 14.036], [7.131, 9.129, 12.062], [4.562, 7.153, 17.483], [3.647, 1.278, 14.958], [7.778, 2.669, 16.144], [0.165, 5.616, 15.609], [1.021, 7.947, 12.299], [0.096, 3.937, 14.358], [1.523, 1.727, 16.305], [0.355, 5.305, 13.096], [7.678, 9.874, 17.526], [10.077, 9.758, 16.179], [3.342, 8.009, 15.845], [0.718, 1.51, 12.026], [5.929, 2.262, 15.406], [8.956, 7.931, 13.766]]}, "run_times": ["melt and quench of 2 cells with the learned potential PET-MAD, 64 runs (168 atoms): 2,068 to 5,684 s each on 4 vCPUs (AMD EPYC, Intel Xeon).", "r²SCAN relaxation, 127 runs (168 atoms): 86 to 1,013 s each on 16 vCPUs (AMD EPYC, Intel Xeon).", "HSE06 single point, 4 runs (168 atoms): 453 to 601 s each on 16 vCPUs (AMD EPYC)."]}